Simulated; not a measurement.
{"material": "amorphous Ni₅₀B₃₈W₁₂", "nominal_atomic_percent": {"B": 38.0, "Ni": 50.0, "W": 12.0}, "how_its_cells_were_made": "The learned potential PET-MAD-S 1.6 cooled 6 melts of about 100 atoms (starting temperature 3400 to 3800 K) at 93 to 100 K/ps, with its pressure corrected to DFT's, to 45% of their starting temperature, and then to 300 K in a few ps. VASP, in r²SCAN at one k-point, without spin, then relaxed each glass's atoms and volume at 0 K. So fast a quench leaves more disorder than a real glass has, and the composition may really crystallise or unmix.", "cell": "Number 5 of 6. One cell's values scatter about the glass's.", "atoms_in_the_cell": {"B": 38, "Ni": 50, "W": 12}, "structure": {"method": "A learned potential's quench, relaxed in r²SCAN by VASP.", "cubic_cell_side_angstrom": 9.816, "positions_angstrom": {"B": [[2.14, 8.71, 6.89], [6.01, 7.75, 7.64], [8.92, 7.91, 1.98], [0.72, 1.71, 1.34], [1.6, 2.99, 4.12], [1.23, 5.49, 2.36], [0.99, 7.42, 7.37], [5.71, 2.16, 5.0], [0.57, 0.5, 4.13], [4.59, 4.72, 2.3], [7.42, 5.06, 0.48], [1.38, 0.25, 5.78], [4.47, 6.58, 2.22], [6.77, 0.84, 5.4], [1.96, 9.31, 3.85], [2.69, 1.91, 8.97], [5.73, 9.72, 2.42], [4.06, 4.7, 9.17], [4.5, 7.36, 5.12], [5.75, 1.9, 8.72], [0.94, 4.95, 0.64], [6.7, 6.19, 3.59], [5.25, 8.14, 9.18], [1.05, 5.91, 4.77], [9.04, 3.36, 6.27], [4.71, 1.27, 2.01], [2.46, 4.44, 7.6], [2.44, 9.28, 0.82], [9.07, 6.25, 5.11], [0.18, 7.53, 8.9], [9.33, 1.81, 8.58], [7.68, 9.57, 6.71], [6.76, 9.5, 3.94], [6.57, 4.88, 4.77], [7.48, 2.1, 9.02], [4.05, 2.04, 5.77], [7.24, 6.45, 5.25], [4.23, 4.86, 7.31]], "Ni": [[3.55, 9.47, 2.52], [2.64, 3.45, 5.84], [6.55, 4.34, 2.81], [6.1, 8.31, 1.08], [0.91, 7.08, 1.02], [2.44, 4.8, 3.88], [1.24, 0.75, 9.46], [5.37, 1.02, 6.85], [6.23, 8.5, 5.74], [5.42, 5.62, 0.75], [0.4, 2.03, 5.44], [5.59, 6.21, 6.45], [8.76, 0.96, 0.43], [2.96, 5.42, 1.32], [9.75, 6.62, 3.2], [4.24, 8.64, 7.44], [7.57, 2.96, 4.87], [0.04, 3.15, 0.26], [6.91, 6.73, 9.06], [7.97, 1.68, 7.01], [9.08, 4.7, 1.9], [2.06, 8.35, 8.86], [6.35, 1.02, 0.72], [1.82, 5.96, 8.85], [5.23, 3.85, 5.89], [2.72, 1.62, 1.37], [1.09, 2.71, 7.72], [3.25, 8.86, 5.27], [5.38, 7.91, 3.43], [3.71, 7.71, 0.73], [6.76, 9.48, 8.52], [7.9, 7.8, 4.0], [8.55, 0.16, 4.9], [4.3, 6.52, 8.48], [8.59, 8.35, 0.11], [4.03, 2.87, 7.88], [2.77, 0.87, 7.16], [9.16, 5.72, 9.33], [6.53, 1.77, 3.05], [1.42, 3.45, 2.21], [7.73, 4.87, 6.38], [2.57, 1.29, 4.5], [2.36, 3.71, 9.58], [9.71, 4.21, 4.41], [7.86, 9.6, 2.33], [4.93, 0.46, 4.36], [7.52, 6.55, 1.82], [8.62, 3.67, 8.19], [4.7, 5.58, 4.08], [7.48, 3.14, 0.93]], "W": [[4.72, 3.09, 0.75], [9.8, 9.63, 7.5], [6.24, 4.13, 8.47], [4.13, 2.94, 3.52], [0.45, 5.24, 6.82], [2.83, 6.37, 6.19], [9.08, 2.14, 2.88], [0.63, 8.05, 5.22], [2.58, 7.21, 3.36], [4.18, 0.36, 9.45], [8.34, 7.4, 7.05], [0.71, 9.48, 2.12]]}}, "density": {"method": "The volume that VASP's r²SCAN gave after the learned potential's quench.", "known_error": "Against 31 measured amorphous metals it was 3% high on average, and its root-mean-square error in a change was 9%.", "g_per_cm3": 9.75}, "resistivity": {"method": "Calculated by the Kubo–Greenwood formula, in r²SCAN without spin, by our plane-wave PAW DFT code, at 500 eV on a shifted 3×3×3 mesh. The formula's delta function is broadened to a half-width of 0.1 eV at 1/e of its height. The conductivity is averaged over the axes. The structure is VASP's relaxed one, with no thermal motion, so the temperature enters only by the Fermi function. Spin–orbit coupling, localisation beyond the cell, and a real sample's impurities, voids and surfaces are left out.", "known_error": "It narrowly missed our bar on 93 measured amorphous metals with under 40% of Mn, Fe and Co. It was about 10% low on average, and the root-mean-square error of the logarithm was 26% (32% among films), against 53% for one constant. By a split made afterwards, the 71 that are based on transition metals give 21% against 28%, with 83% of clearly different pairs in the right order, where our bar is 85%. All ten that measure over 300 µΩ cm came out at 0.4 to 0.7 of that. Only one of the 93 held nitrogen, and none was a boride or phosphide of an early transition metal.", "at_300_k_microohm_cm": 167.0, "at_other_broadenings_microohm_cm": {"0.05 eV": 161.0, "0.2 eV": 169.0, "0.4 eV": 171.0}, "notes_on_the_results": {"cautions": ["Among the checked alloys that were calculated at 100 to 200 µΩ cm, one constant did as well as this method (22%), so a small difference from another such alloy may not be real."]}}, "density_of_states": {"method": "Our sums over the same levels, in r²SCAN without spin, by our plane-wave PAW DFT code, each broadened by exp(−x²/s²) with s = 0.15 eV, and counting both spins.", "known_error": "It wasn't checked against measurements. A measured Sommerfeld coefficient is larger than the bare one, by the electrons' coupling to vibrations and spins.", "at_the_fermi_level_per_ev_and_atom": 0.48}, "run_times": ["r²SCAN ground state and Kubo–Greenwood sums in our DFT code (100 atoms): 103 s on 16 vCPUs (AMD EPYC)."]}